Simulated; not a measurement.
{"formula": "PdPS", "space_group": "Pbcn", "property": "one free layer's structure and bands, and the energy to peel it off the crystal", "method": {"name": "r²SCAN+rVV10, with HSE06 for the gap that is marked so", "program": "dft", "known_error": "In our tests its exfoliation energies lay within the wide scatter of measurements for three crystals and 35% under the one measurement for a fourth, the gaps of 11 monolayers were on average a fifth narrower than tunnelling spectra give on a substrate (which itself narrows them), and the ionisation energies of three dichalcogenides were within 0.15 eV of the usual values on a substrate, so that with the narrow gaps their affinities came out 0.4 to 0.6 eV too large, while wide-gap BN's ionisation energy was 1.5 eV too small. Those tests were all without HSE06."}, "notes": ["X lies along the layer's a, and Y along its b.", "Here k is in the reciprocal vectors of the layer's cell.", "The layer's values leave out spin–orbit coupling.", "The layer was relaxed with about 14 Å of vacuum between its images, keeping its symmetry, and wasn't tested for distortions or unstable vibrations. Its cell is converged to about 0.3% by its stress, with any steps made between relaxations in fixed cells.", "The space group and the ground state are the bulk crystal's, as are the sizes of the errors in the later notes, though their warnings about the method hold for the layer too."], "caution": "Some of these results are doubtful; see the notes after them.", "values": {"exfoliation_energy_meV_per_Å2": 28.8, "exfoliation_energy_meV_per_atom": 78, "layer_band_gap_eV": 1.41, "layer_gap_is_direct": false, "layer_least_direct_gap_eV": 1.55, "layer_valence_top_at": "X", "layer_conduction_bottom_at": "a point near k = (0.5, 0.44)", "layer_band_gap_hse06_eV": 2.17, "layer_ionisation_energy_eV": 5.98, "layer_electron_affinity_eV": 4.57, "layer_magnetic_order": "none", "layer_thickness_between_outermost_nuclei_Å": 4.14, "layer_strain_when_freed_percent": {"least": -0.5, "greatest": -0.3}, "layer_spacing_in_the_crystal_Å": 6.7, "shortest_contact_between_layers_Å": 3.27}, "structure": {"free_layer": {"layer_group_in_its_standard_setting": "p2/b11", "cell": {"a": 5.657, "b": 5.69, "gamma": 90.0}, "columns": ["element", "x", "y", "height_Å"], "atoms": [["Pd", 0.2511, 0.3407, -1.492], ["Pd", 0.7489, 0.8407, -1.492], ["Pd", 0.2511, 0.1593, 1.492], ["Pd", 0.7489, 0.6593, 1.492], ["P", 0.3684, 0.7195, -1.096], ["P", 0.6316, 0.2195, -1.096], ["P", 0.3684, 0.7805, 1.096], ["P", 0.6316, 0.2805, 1.096], ["S", 0.1367, 0.955, -2.071], ["S", 0.8633, 0.455, -2.071], ["S", 0.1367, 0.545, 2.071], ["S", 0.8633, 0.045, 2.071]], "relaxed_in": "r²SCAN+rVV10"}, "bulk_crystal": {"cell": {"a": 13.397, "b": 5.686, "c": 5.705}, "sites": [["Pd", "8d", 0.1128, 0.2468, 0.1588], ["P", "8d", 0.0815, 0.1305, 0.7811], ["S", "8d", 0.1525, 0.364, 0.5455]], "relaxed_in": "r²SCAN+rVV10", "starting_structure": "a calculated one from the Materials Project"}}, "ground_state": {"method": "r²SCAN+rVV10", "program": "dft", "energy_above_hull_meV_per_atom": 0, "magnetic_order": "none"}, "notes_on_the_results": {"notes": ["Where the edges lie is less sure than the gap, since other valleys may come close.", "In HSE06, by the DFT code, at the same positions and without spin–orbit coupling, the layer's gap is 2.17 eV, direct or nearly so. The crystal's gap in HSE06 is 1.81 eV.", "The shortest contact between the crystal's layers is Pd–S, which may be partly a chemical bond, unlike those in the van der Waals crystals of our tests.", "The remaining notes are on the crystal's structure and ground state.", "Learned potentials relaxed some other structures of this formula and put them higher, and DFT didn't calculate them, so one may still be lower.", "At its size, the gap in r²SCAN+rVV10 is typically 20 to 40% too narrow, by our tests, and can be under half the real one."]}, "run_times": {"this_property": ["r²SCAN+rVV10 single point, 11 runs: from 10 s (12 atoms, 16 k-points, cell with vacuum) to 33 s (24 atoms, 32 k-points) on 4 vCPUs (AMD EPYC), summing to 4.5 min.", "r²SCAN+rVV10 relaxation in a fixed cell, 4 runs (12 atoms, 16 k-points, cell with vacuum): from 7 s (5 steps) to 10 s (6 steps) on 16 vCPUs (AMD EPYC), summing to 35 s.", "r²SCAN+rVV10 single point with band energies, 3 runs (12 atoms, 16 k-points, cell with vacuum): from 9 s (bands at 30 k-points) to 11 s (bands at 41 k-points) on 16 vCPUs (AMD EPYC), summing to 31 s.", "r²SCAN+rVV10 single point with band energies (12 atoms, 16 k-points, bands at 10 k-points, cell with vacuum): 13 s on 4 vCPUs (AMD EPYC).", "HSE06 single point with band energies, 2 runs: 21 s (12 atoms, 30 k-points, bands at 6 k-points) and 39 s (24 atoms, 36 k-points, bands at 3 k-points) on 32 vCPUs (AMD EPYC).", "Together these used 68 vCPU-minutes."]}}